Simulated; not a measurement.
{"formula": "HgS", "space_group": "P3_221", "property": "point defect", "of": {"defect": "P on S's site"}, "method": {"name": "HSE06 supercell at one k-point, with the atoms relaxed from where r²SCAN+rVV10 left them after a search in PBEsol, and corrected for its size, with r²SCAN+rVV10's changes of energy in a larger supercell of 144 atoms", "program": "VASP 6.6.1, with our DFT code for the band gap and the permittivities, and pydefect 0.10.1 for the correction", "known_error": "Only two deep acceptors' levels were checked, which were 0.06 and 0.13 eV deeper than measured; those tests had no larger supercell and no relaxation in the hybrid."}, "notes": ["Charges from +3 to −1 were calculated, in a supercell of 54 atoms whose images lie 12.0 Å apart. There, at one mean-value k-point, away from Γ, VASP relaxed 30 defect structures with PBEsol, and then, with r²SCAN+rVV10, the best at each charge that the defect held. A relaxation stops, often at its first step in the second functional, once it is predicted to gain under 4 meV more in the first or 8 meV in the second, and that gain is counted. One that runs out of steps may have up to 50 meV left. The size correction (after Kumagai and Oba) uses a static permittivity of 15 to 21 by axis.", "VASP then relaxed the perfect cell and six of the defect's structures in HSE06, on the same lattice but without dispersion forces. The perfect cell's atoms moved by up to 0.03 Å, which gained 0.07 eV, and the defect's structures were given the same moves beforehand. The valence-band top is the perfect cell's highest level, moved by r²SCAN's step from its k-point to the true top. The gap of 2.30 eV is HSE06's by our DFT code on r²SCAN's structure, plus the 0.09 eV by which relaxing widened it at the cell's k-point. These values leave out spin–orbit coupling, which narrows the ground state's gap by 0.02 eV.", "Only the nearest neighbours are listed, so longer bonds may be left out.", "The remaining notes are on the crystal's structure and ground state.", "The gap in r²SCAN+rVV10 is typically 20 to 30% too narrow, by our tests."], "values": {"host_band_gap_eV": 2.3, "stable_charges": [3, 1, -1], "further_charges_may_be_stable": true, "transition_levels": [{"charges": "+3/+1", "above_valence_band_eV": 0.53, "below_conduction_band_eV": 1.77}, {"charges": "+1/-1", "above_valence_band_eV": 0.96, "below_conduction_band_eV": 1.34}]}, "structure": {"cell": {"a": 4.161, "c": 9.534}, "sites": [["Hg", "3a", 0.2768, 0, "2/3"], ["S", "3b", 0.5076, 0, "1/6"]], "relaxed_in": "r²SCAN+rVV10", "starting_structure": "a measured one from the Crystallography Open Database"}, "ground_state": {"method": "r²SCAN+rVV10", "program": "our DFT code", "energy_above_hull_meV_per_atom": 0, "magnetic_order": "none"}, "notes_on_the_results": {"notes": ["With r²SCAN+rVV10, VASP also relaxed the states that are stable or nearly so in a larger supercell, of 144 atoms whose images lie 15.7 Å apart, and corrected them likewise. That changed their energies by +0.58 eV at +3, +0.30 eV at +2, +0.24 eV at +1, −0.04 eV at 0 and 0.00 eV at −1. HSE06 wasn't run in that cell, and its energies at those charges are given the same changes.", "As the Fermi level rises through the gap, the defect's charge goes from +3 to +1, then −1. (+3/+1) lies 0.53 eV above the valence-band top and 1.77 eV below the conduction-band bottom. It takes more than one electron at once, but there the charge +2 lies 0.09 eV higher, so near that a negative U isn't shown. (+1/−1) lies 0.96 eV above the valence-band top and 1.34 eV below the conduction-band bottom. It takes more than one electron at once (negative U), and there the charge 0 lies 0.12 eV higher.", "Counting from the valence-band top, the study from r²SCAN+rVV10's energies, in HSE06's gap of 2.21 eV on r²SCAN's structure, has (+3/+2) at 0.35 eV; (+2/+1) at 0.47 eV; (+1/0) at 0.75 eV; (0/−1) at 0.85 eV.", "At a charge of −1, it has 4 Hg at 2.39 to 2.75 Å, where S had 2 Hg at 2.37 Å. At a charge of +1, it has 1 S at 2.10 Å and 2 Hg at 2.43 Å, where S had 2 Hg at 2.37 Å, and lies 0.4 Å off the site, and one S atom has moved 2.4 Å towards the defect's site. At a charge of +3, it has 2 S at 2.14 Å and 1 Hg at 2.40 Å, where S had 2 Hg at 2.37 Å (of which 1 Hg is now 4.52 Å away), and lies 1.6 Å off the site, and one S atom has moved 1.1 Å towards the defect's site.", "The defect's own relaxation in HSE06 gained 0.03 eV at +3, 0.04 eV at +2, 0.07 eV at +1, 0.02 eV at 0 and 0.00 eV at −1.", "The following capture's numbers are only for information, and aren't settled, since one of its two states isn't counted as stable. At a charge of 0 the defect can capture an electron from the conduction-band bottom, which frees 1.46 eV. The atoms then move, by 8.5 amu^½ Å in mass-weighted distance, and give 0.54 eV to phonons, so the emission peaks at 0.92 eV. Of that relaxation, 0.15 eV is the correction for the cell's size, mostly for the ions' polarisation beyond it. The motion and its forces are only those within the cell. By the forces that set off that motion, the phonons' mean energy is 14 meV, and so the Huang–Rhys factor is 38. That makes the band 0.21 eV wide at half its height in the cold, and 0.40 eV at 300 K. The two states' parabolas cross 0.39 eV up, which is the classical barrier to capture without light. Any error in HSE06's gap passes into these energies. This capture is at the level (0/−1), 0.84 eV above the valence-band top and 1.46 eV below the conduction-band bottom. That isn't among the levels above, since the state at a charge of 0 misses being stable by 0.12 eV where it comes nearest. In that state, with one unpaired electron and 58% of the atoms' spin on one P, it has 2 Hg at 2.40 Å, where S had 2 Hg at 2.37 Å."]}, "run_times": {"this_property": ["Our DFT code, r²SCAN single point, 2 runs (6 atoms): 6 s (72 k-points) and 11 s (300 k-points) on 4 vCPUs (AMD EPYC).", "Our DFT code, r²SCAN single point with band energies, 4 runs (6 atoms): from 6 s (72 k-points, bands at 12 k-points) to 11 s (72 k-points, bands at 69 k-points) on 4 vCPUs (AMD EPYC), summing to 30 s.", "Our DFT code, HSE06 single point with band energies (6 atoms, 72 k-points, bands at 2 k-points): 20 s on 16 vCPUs (AMD EPYC).", "Our DFT code, r²SCAN DFPT Γ-point phonons, permittivity and Born charges with their ground state (6 atoms, 144 k-points, further k-points of its own for the field's response): 19 s on 16 vCPUs (AMD EPYC).", "pydefect, finite-size charge corrections, 47 runs: 2 to 3 s each on 4 vCPUs, summing to 1.8 min.", "Its runs, timed or not, include those on the perfect crystal, and the semilocal search for the defect's structures."]}}